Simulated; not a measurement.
{"formula": "TiRhSi", "space_group": "P2_1/m", "property": "relaxed structure and formation energy", "method": {"name": "r²SCAN", "program": "dft", "known_error": "On alloys and other crystals with few anions or none in our tests, it missed measured formation enthalpies by 0.05 eV per atom and volumes by 1.5% on average. Its competing phases and elements may have used any of our builds. Put on one zero, their energies agreed within 0.13 meV per atom in nine of ten, but about one magnetic run in fifty ended in another state."}, "notes": ["A learned potential took the relaxation's first steps, and DFT finished it. No distortion of lower symmetry was looked for, except any that an order of spins or orbitals brings, so the crystal may be unstable against one.", "The hull is built from a list of measured and predicted phases of these elements, in the same method. Most of those were relaxed by a learned potential and then loosely by DFT, which in a few left the potential's cell as it was.", "In our tests the cohesive energies of 22 transition metals missed by 0.4 eV per atom on average, and a compound carries its elements' errors in proportion.", "The states at the Fermi level are averaged over about 0.1 eV.", "A label such as Ti1 counts that element's sites, in the structure's order.", "The formation energy is relative to ω-Ti (lower in r²SCAN than its usual form), fcc Rh and diamond Si."], "structure": {"cell": {"a": 6.413, "b": 3.649, "c": 11.002, "beta": 90.78}, "sites": [["Ti", "2e", 0.0137, 0.25, 0.2079], ["Ti", "2e", 0.5306, 0.25, 0.1153], ["Ti", "2e", 0.6534, 0.25, 0.4218], ["Rh", "2e", 0.0191, 0.25, 0.5957], ["Rh", "2e", 0.1492, 0.25, 0.9559], ["Rh", "2e", 0.6418, 0.25, 0.7056], ["Si", "2e", 0.236, 0.25, 0.4157], ["Si", "2e", 0.2783, 0.25, 0.7513], ["Si", "2e", 0.7638, 0.25, 0.9149]], "relaxed_in": "r²SCAN", "before_relaxation": {"source": "a calculated one from the Alexandria database", "space_group": "P2_1/m", "cell": {"a": 6.483, "b": 3.624, "c": 11.125, "beta": 90.8}, "sites": [["Ti", "2e", 0.0172, 0.25, 0.2094], ["Ti", "2e", 0.5322, 0.25, 0.1139], ["Ti", "2e", 0.6504, 0.25, 0.4214], ["Rh", "2e", 0.0175, 0.25, 0.5967], ["Rh", "2e", 0.1498, 0.25, 0.9555], ["Rh", "2e", 0.6403, 0.25, 0.7059], ["Si", "2e", 0.2378, 0.25, 0.4178], ["Si", "2e", 0.2774, 0.25, 0.7515], ["Si", "2e", 0.762, 0.25, 0.9143]]}}, "values": {"formation_energy_eV_per_atom": -1.01, "energy_above_hull_meV_per_atom": 15, "cohesive_energy_eV_per_atom": 5.94, "band_gap_eV": 0.0, "states_at_fermi_level_per_eV_per_atom": 0.59, "unenhanced_sommerfeld_coefficient_mJ_per_K2_per_mol_of_atoms": 1.39, "density_g_per_cm3": 6.92, "volume_Å3_per_atom": 14.3, "magnetic_order": "none", "dimensions_of_bonding": 3, "is_polar": false, "nearest_neighbours_Å": {"Rh–Si": 2.37, "Ti–Si": 2.63}, "neighbours": {"Ti1": "5 Si (2 at 2.66, 1 at 2.68 and 2 at 2.69 Å), 7 Rh at 2.76 to 3.01 Å and 3 Ti (1 at 3.25, 1 at 3.32 and 1 at 3.48 Å)", "Ti2": "5 Si (2 at 2.63, 2 at 2.64 and 1 at 2.68 Å), 5 Rh (2 at 2.86, 2 at 2.91 and 1 at 2.99 Å) and 5 Ti at 3.15 to 3.48 Å", "Ti3": "5 Si (2 at 2.64 and 3 at 2.68 Å), 6 Rh at 2.79 to 3.12 Å and 4 Ti (2 at 3.20, 1 at 3.32 and 1 at 3.45 Å)", "Rh1": "4 Si (1 at 2.37, 1 at 2.44 and 2 at 2.45 Å), 3 Rh (1 at 2.72 and 2 at 2.79 Å) and 5 Ti (2 at 2.79, 2 at 2.84 and 1 at 3.01 Å) [distorted cuboctahedron]", "Rh2": "4 Si (2 at 2.37, 1 at 2.41 and 1 at 2.51 Å), 6 Ti at 2.76 to 2.99 Å and 2 Rh at 2.83 Å [distorted cuboctahedron]", "Rh3": "4 Si (1 at 2.39, 2 at 2.40 and 1 at 2.42 Å), 1 Rh at 2.72 Å and 7 Ti at 2.91 to 3.12 Å", "Si1": "5 Rh (2 at 2.40, 1 at 2.44 and 2 at 2.45 Å) and 4 Ti (2 at 2.64 and 2 at 2.68 Å)", "Si2": "3 Rh (1 at 2.37, 1 at 2.39 and 1 at 2.41 Å) and 6 Ti (2 at 2.63, 2 at 2.66 and 2 at 2.68 Å)", "Si3": "4 Rh (2 at 2.37, 1 at 2.42 and 1 at 2.51 Å) and 5 Ti (2 at 2.64, 1 at 2.68 and 2 at 2.69 Å)"}, "shortest_distances_of_other_pairs_Å": {"Si–Si": 3.58}, "lowest_mixture_of_other_formulas": [{"formula": "Ti2RhSi2", "space_group": "P4/mbm", "share_of_atoms": 0.556, "formation_energy_eV_per_atom": -0.932, "structure_is_from": "Alexandria"}, {"formula": "Rh2TiSi", "space_group": "I4/mmm", "share_of_atoms": 0.444, "formation_energy_eV_per_atom": -0.947, "structure_is_from": "OQMD"}], "energy_above_that_mixture_meV_per_atom": -71}, "notes_on_the_results": {"notes": ["The crystal lies 15 meV per atom above another structure of this formula, one from the Materials Project in space group Pnma. That structure has a formation energy of −1.026 eV per atom and 14.3 Å³ per atom, and is listed with 12 atoms in its primitive cell. On its own mesh of k-points, that structure's gap is zero in r²SCAN. The Materials Project or the COD lists a sample in that space group.", "No lower state came from starting with parallel or opposed spins."]}, "run_times": {"relaxation_and_ground_state": ["The learned potential PET-MAD, first guess at the structure, which DFT may not use (18 atoms): 6 s on 4 vCPUs (AMD EPYC).", "r²SCAN single point, 2 runs (18 atoms): 31 s (120 k-points, light settings) and 41 s (36 k-points, spin-polarised) on 4 vCPUs (Intel Xeon).", "r²SCAN single point, 11 runs (18 atoms): from 8 s to 38 s (both of those: 120 k-points, spin-polarised, light settings) on 16 vCPUs, summing to 3.5 min.", "r²SCAN relaxation (18 atoms, 150 k-points, 7 steps): 39 s on 16 vCPUs (Intel Xeon).", "r²SCAN single point with band energies (18 atoms, 180 k-points, bands at 244 k-points): 29 s on 16 vCPUs (Intel Xeon).", "Together these used 80 vCPU-minutes."]}}